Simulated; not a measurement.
{"what": "the Zn 2p XPS line, atom by atom", "series": ["the Zn 2p line in this stack, by the atom's bonds and depth, with typical atoms of the commonest and the most unlike bondings"], "stack": "amorphous HfO₂ on amorphous InGaZn₄O₇", "model": "The clean cell has 263 atoms and is 11.0 × 11.0 Å in the plane. It repeats 14 Å of amorphous InGaZn₄O₇ and 12 Å of amorphous HfO₂, with no vacuum. The periodic stack has 14 Å of amorphous InGaZn₄O₇ and 12 Å of amorphous HfO₂, with two abrupt interfaces and no hydrogen. Both glasses were melted and quenched together, with walls to keep their cations from mixing, on the learned potential NEP89, and then annealed on the learned potential PET-MAD, while a restraint kept the layers from polarising along the normal. This one was chosen from 10 that r²SCAN relaxed, by their energies, gaps, built-in fields and odd coordinations. r²SCAN aged it by keeping whichever of 560 local disturbances lowered it, and relaxed its atoms and its period at a fixed area. It is one model of many possible local structures.", "method": "XPS binding energies by ΔSCF in VASP 6.6.1, with plane waves to 420 eV and PAW potentials, in the screened hybrid HSE06, the meta-GGA r²SCAN and the GGA PBEsol, each self-consistent. A binding energy is the total energy with one core electron taken from one atom, less the ground state's, with the atoms held. The valence electrons relax about the hole. The hole is spherical and has no spin, and the other core electrons are frozen, so there are no multiplets, spin–orbit splittings, satellites or widths. The structures were relaxed beforehand in our DFT code's HSE06. The runs have the one k-point (¼, ¼, ¼). The electron leaves the cell, and the hole's periodic images are removed by this study's own solution of Komsa and Pasquarello's model, with the layers' calculated optical permittivities. That leaves a lone hole at its nearest interface, with the thick layer on each side going on for ever, and with any layer of under 8.5 Å between them as it is. No layer has free carriers. The PAW files are Ga_d, Hf_sv_GW, In_d, O and Zn. VASP's warning from BRMIX comes once, as a charged cell's run starts from neutral atoms' densities, and is harmless there. Where mixing didn't settle, a run went on by direct minimisation, and any error from FEXCP is that first try's.", "known_errors": "Against measurements, this study's HSE06 values (r²SCAN's at metals) were off on average by 0.32 eV (28.4%) in 55 shifts of atoms at interfaces or defects (with the right sign in 50 of the 51 of 0.3 eV or more), 0.33 eV (12.1%) in 16 shifts between layers (with the right sign in 16 of the 16 of 0.3 eV or more) and 0.42 eV (42% of a typical shift of 1 eV) in 38 lines counted from another element's or from a metal's Fermi level. Our marks are 25% with nine right signs in ten for each of the first two groups, and 0.5 eV for the third. By those, the first misses. Without GeO₂'s values, whose miss led us to change Ge's PAW file, the first group was 0.29 eV (26.6%) off, and the first misses. 49 more measured values have no calculated one. A measured peak's assignment to a bonding is itself often inferred, and some were measured on another shell, as Ga's and Ge's 3d. As a test of the frozen core, HSE06's shifts between gas molecules were set against all-electron ΔSCF in PySCF: Zn 2p was, on average over 2 shifts, 0.07 eV (5%) too small. In r²SCAN, a cell of twice the area moved six shifts in three clean stacks by up to 0.04 eV (4% of a shift of 1 eV), and a 4 × 4 mesh of k-points by up to 0.01. A shift between two layers includes this model's interface dipole. Its error can only be judged from the band offsets, which have the functional's own error too.", "conventions": "A shift is positive where the binding energy is higher, and counts from a layer's mean line in the clean stack: Zn 2p from that of the amorphous InGaZn₄O₇. A mean line is that of the layer's regular inner atoms, with their mean initial state and the mean screening of up to three of them. A shift's initial-state part is that of the core's Kohn–Sham level in the ground state, and its final-state part is the rest, which comes from how the hole is screened. Where both layers have an element, each atom's shift counts from the layer in which it lies. No shift between the two layers is given, since this model's interface dipole is probably far from a real stack's. Each binding energy is calculated as a difference from the same line in a gas, and put on an absolute scale by the measured Zn 2p₃/₂ at 1029.1 eV in Zn (as given in J. Chem. Phys., 68, 696, 1978). A shift uses no measured value. The valence edge of amorphous InGaZn₄O₇ is its bulk's, at the layer's middle in the clean stack, in each functional's own bands, and a crystal's includes spin–orbit coupling. Its distance from this cell's last filled level is our DFT code's, with r²SCAN's for PBEsol. A measurement from the Fermi level is higher by that level's height over the edge. An IAO charge is an atom's charge in our DFT code's intrinsic atomic orbitals, in HSE06, without the hole. Atoms keep their numbers in the clean stack. A depth counts from the plane that divides two layers, which an interface's own atoms can lie on either side of. Interface 1 is amorphous InGaZn₄O₇ under amorphous HfO₂. Interface 2 is amorphous InGaZn₄O₇ over amorphous HfO₂.", "mean_lines": [{"line": "Zn 2p", "layer": "amorphous InGaZn₄O₇", "inner_atoms": 20, "of_which_a_hole_counts_in_the_mean": 3, "shift_eV": "the zero", "Zn 2p₃/₂ binding energy from the valence edge of amorphous InGaZn₄O₇, eV": {"HSE06": 1019.28, "r²SCAN": 1019.96, "PBEsol": 1020.03}, "standard_deviation_of_their_initial_state_shifts_in_PBEsol_eV": 0.21, "slope_of_the_layer's_initial_state_shifts_along_z_in_PBEsol_eV_per_nm": -0.12, "part of the line that is screening by the other layers, in the continuum model, eV": -0.01}], "atoms_with_a_hole": [{"atom": "Zn40", "place": "6.9 Å into the amorphous InGaZn₄O₇ from interface 1", "bonds_angstrom": {"O246": 1.926, "O67": 1.949, "O124": 2.118, "O138": 2.128}, "iao_charge": 1.48, "Zn 2p shift, eV": {"HSE06": -0.18, "r²SCAN": -0.16, "PBEsol": -0.16}, "parts_of_PBEsol's_shift_eV": {"initial_state": -0.16, "final_state": 0.0}}, {"atom": "Zn54", "place": "1.7 Å into the amorphous HfO₂ from interface 2", "bonds_angstrom": {"O99": 2.036, "O260": 2.039, "O69": 2.061, "O255": 2.086, "O206": 2.168}, "iao_charge": 1.54, "Zn 2p shift, eV": {"HSE06": -0.21, "r²SCAN": -0.15, "PBEsol": -0.14}, "parts_of_PBEsol's_shift_eV": {"initial_state": -0.28, "final_state": 0.14}}, {"atom": "Zn57", "place": "0.3 Å into the amorphous HfO₂ from interface 2", "bonds_angstrom": {"O231": 1.971, "O260": 1.995, "O90": 2.007, "O141": 2.014}, "iao_charge": 1.48, "Zn 2p shift, eV": {"HSE06": -0.25, "r²SCAN": -0.2, "PBEsol": -0.14}, "parts_of_PBEsol's_shift_eV": {"initial_state": -0.14, "final_state": 0.0}}, {"atom": "Zn41", "place": "2.2 Å into the amorphous InGaZn₄O₇ from interface 2", "bonds_angstrom": {"O223": 1.963, "O244": 1.98, "O257": 2.096, "O222": 2.145, "O73": 2.256}, "iao_charge": 1.51, "Zn 2p shift, eV": {"HSE06": -0.21, "r²SCAN": -0.18, "PBEsol": -0.16}, "parts_of_PBEsol's_shift_eV": {"initial_state": -0.24, "final_state": 0.08}}, {"atom": "Zn51", "place": "2.5 Å into the amorphous InGaZn₄O₇ from interface 2", "bonds_angstrom": {"O193": 1.905, "O197": 2.013, "O252": 2.022, "O226": 2.092}, "iao_charge": 1.48, "Zn 2p shift, eV": {"HSE06": -0.48, "r²SCAN": -0.41, "PBEsol": -0.36}, "parts_of_PBEsol's_shift_eV": {"initial_state": -0.36, "final_state": 0.0}}, {"atom": "Zn66", "place": "5.9 Å into the amorphous InGaZn₄O₇ from interface 2", "bonds_angstrom": {"O67": 1.942, "O107": 2.0, "O128": 2.022, "O89": 2.053}, "iao_charge": 1.46, "Zn 2p shift, eV": {"HSE06": -0.01, "r²SCAN": 0.01, "PBEsol": 0.02}, "parts_of_PBEsol's_shift_eV": {"initial_state": 0.11, "final_state": -0.09}}, {"atom": "Zn25", "place": "6.1 Å into the amorphous InGaZn₄O₇ from interface 2", "bonds_angstrom": {"O110": 1.969, "O103": 2.016, "O208": 2.082, "O246": 2.157, "O87": 2.296}, "iao_charge": 1.5, "Zn 2p shift, eV": {"HSE06": -0.47, "r²SCAN": -0.45, "PBEsol": -0.44}, "parts_of_PBEsol's_shift_eV": {"initial_state": -0.58, "final_state": 0.14}}, {"atom": "Zn63", "place": "6.1 Å into the amorphous InGaZn₄O₇ from interface 2", "bonds_angstrom": {"O128": 1.969, "O216": 2.008, "O215": 2.027, "O89": 2.068}, "iao_charge": 1.5, "Zn 2p shift, eV": {"HSE06": 0.33, "r²SCAN": 0.31, "PBEsol": 0.3}, "parts_of_PBEsol's_shift_eV": {"initial_state": 0.21, "final_state": 0.09}}], "agreement_of_the_functionals_on_those_shifts": {"margin": 0.1, "all methods": {"on_each_atom's_sign": {"agree": 7, "disagree": 0, "too_close_to_tell": 1}, "on_each_pair's_order": {"agree": 21, "disagree": 0, "too_close_to_tell": 7}}, "r²SCAN against HSE06": {"on_each_atom's_sign": {"agree": 7, "disagree": 0, "too_close_to_tell": 1}, "on_each_pair's_order": {"agree": 21, "disagree": 0, "too_close_to_tell": 7}, "mean_difference": 0.0312, "mean_absolute_difference_as_percent_of_the_mean_size": 13.6, "mean_absolute_difference_in_changes_between_atoms_as_percent_of_their_mean_size": 11.4}, "PBEsol against HSE06": {"on_each_atom's_sign": {"agree": 7, "disagree": 0, "too_close_to_tell": 1}, "on_each_pair's_order": {"agree": 21, "disagree": 0, "too_close_to_tell": 7}, "mean_difference": 0.05, "mean_absolute_difference_as_percent_of_the_mean_size": 21.5, "mean_absolute_difference_in_changes_between_atoms_as_percent_of_their_mean_size": 20.0}}, "PBEsol's initial-state shifts of all the Zn atoms, with no hole": [{"layer": "amorphous InGaZn₄O₇", "bonded_to": "four O", "atoms": 36, "mean_eV": -0.07, "range_eV": [-0.58, 0.44]}, {"layer": "amorphous InGaZn₄O₇", "bonded_to": "five O", "atoms": 8, "mean_eV": -0.28, "range_eV": [-0.58, 0.05]}], "median minutes for one hole on 32 CPUs, with each functional starting from the last one's orbitals": {"PBEsol": 8.9, "r²SCAN": 8.3, "HSE06": 80.7}, "run_times": ["single points of the ground state in VASP, in PBEsol, then r²SCAN, then HSE06 (263 atoms): 6,777 s on 32 vCPUs (AMD EPYC).", "single points with a core hole in VASP, in PBEsol, then r²SCAN, then HSE06, 8 runs (263 atoms): 4,165 to 7,248 s each on 32 vCPUs (AMD EPYC, Intel Xeon)."]}